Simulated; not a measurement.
{"formula": "Mg3Pt2Sn2", "space_group": "P6_3/mmc", "property": "relaxed structure and formation energy", "method": {"name": "r²SCAN", "program": "our DFT code", "known_error": "On alloys and other crystals with few anions or none in our tests, it missed measured formation enthalpies by 0.05 eV per atom and volumes by 1.5% on average. Its competing phases and elements may have used any of our builds. Put on one zero, their energies agreed within 0.13 meV per atom in nine of ten, but about one magnetic run in fifty ended in another state."}, "notes": ["A learned potential took the relaxation's first steps, and DFT finished it. No distortion of lower symmetry was looked for, except any that an order of spins or orbitals brings, so the crystal may be unstable against one.", "The values with spin–orbit coupling rest on a further run, with no atom moved. All the others leave it out. In our tests on six compounds, our DFT code and VASP differed by 0.01 eV per atom on average in the coupling's effect on the formation energy.", "The hull is built from a list of measured and predicted phases of these elements, in the same method. Most of those were relaxed by a learned potential and then loosely by DFT, which in a few left the potential's cell as it was.", "In our tests the cohesive energies of 22 transition metals missed by 0.4 eV per atom on average, and a compound carries its elements' errors in proportion.", "The states at the Fermi level are averaged over about 0.1 eV.", "A label such as Mg1 counts that element's sites, in the structure's order.", "The formation energy is relative to hcp Mg, fcc Pt and grey Sn.", "Our list of phases has no other structure of this formula, so none was compared.", "r²SCAN puts grey tin, the reference for Sn, about 0.1 eV per atom too far below white tin, the metal (against the real difference in Mehl et al., arXiv:2010.07168). So a metal's formation energy can be about 0.1 eV too high for each Sn atom, as our fit to measured intermetallics also finds, with a wide scatter. That changes its energy above the hull only where elemental Sn is a competing phase."], "values": {"formation_energy_eV_per_atom": -0.598, "energy_above_hull_meV_per_atom": 68, "cohesive_energy_eV_per_atom": 3.89, "band_gap_eV": 0.0, "states_at_fermi_level_per_eV_per_atom": 0.29, "unenhanced_sommerfeld_coefficient_mJ_per_K2_per_mol_of_atoms": 0.69, "density_g_per_cm3": 8.28, "volume_Å3_per_atom": 20.06, "magnetic_order": "none", "formation_energy_with_spin_orbit_eV_per_atom": -0.584, "band_gap_with_spin_orbit_eV": 0.0, "states_at_fermi_level_with_spin_orbit_per_eV_per_atom": 0.29, "dimensions_of_bonding": 3, "is_polar": false, "nearest_neighbours_Å": {"Mg–Pt": 2.58, "Pt–Sn": 2.81}, "neighbours": {"Mg1": "3 Pt at 2.58 Å and 6 Mg at 2.95 Å", "Mg2": "4 Pt (1 at 2.64 and 3 at 2.95 Å), 4 Mg (1 at 2.83 and 3 at 2.95 Å) and 3 Sn at 3.00 Å", "Pt1": "2 Mg at 2.64 Å and 6 Sn at 2.81 Å", "Pt2": "9 Mg (3 at 2.58 and 6 at 2.95 Å) and 2 Sn at 2.94 Å", "Sn": "4 Pt (3 at 2.81 and 1 at 2.94 Å), 3 Mg at 3.00 Å and 3 Sn at 3.41 Å"}, "lowest_mixture_of_other_formulas": [{"formula": "Mg2PtSn", "space_group": "Cmc2_1", "share_of_atoms": 0.571, "formation_energy_eV_per_atom": -0.617, "structure_is_by_analogy": true}, {"formula": "MgPtSn", "space_group": "F-43m", "share_of_atoms": 0.429, "formation_energy_eV_per_atom": -0.731, "structure_is_from": "OQMD"}], "energy_above_that_mixture_meV_per_atom": 68}, "structure": {"cell": {"a": 4.474, "c": 16.206}, "sites": [["Mg", "2c", "1/3", "2/3", 0.25], ["Mg", "4e", 0, 0, 0.1627], ["Pt", "2a", 0, 0, 0], ["Pt", "2d", "1/3", "2/3", 0.75], ["Sn", "4f", "1/3", "2/3", 0.5685]], "relaxed_in": "r²SCAN", "before_relaxation": {"source": "a guess, made by putting other elements into another crystal's structure, and relaxing or resizing it with learned potentials", "space_group": "P6_3/mmc", "cell": {"a": 4.487, "c": 16.195}, "sites": [["Mg", "2c", "1/3", "2/3", 0.25], ["Mg", "4e", 0, 0, 0.1633], ["Pt", "2a", 0, 0, 0], ["Pt", "2d", "1/3", "2/3", 0.75], ["Sn", "4f", "1/3", "2/3", 0.5683]]}}, "notes_on_the_results": {"notes": ["The relaxed crystal is itself among the listed phases, one built by analogy with a form of Pt₂Zn₃Sn₂.", "No moments survive from a start with parallel spins."]}, "run_times": {"relaxation_and_ground_state": ["The learned potential PET-MAD, first guess at the structure, which DFT may not use (14 atoms): 15 s on 4 vCPUs (AMD EPYC).", "Our DFT code, r²SCAN single point, 4 runs (14 atoms): from 10 s (192 k-points, light settings) to 17 s (192 k-points, spin-polarised, light settings) on 4 vCPUs (Intel Xeon), summing to 55 s.", "Our DFT code, r²SCAN relaxation, 2 runs (14 atoms, 4 steps): 9 s (363 k-points) and 10 s (243 k-points) on 16 vCPUs.", "Our DFT code, r²SCAN single point with band energies (14 atoms, 243 k-points, bands at 90 k-points): 28 s on 16 vCPUs (Intel Xeon).", "Our DFT code, r²SCAN single point with density of states (14 atoms, 98 k-points, 784-point k-mesh for the density of states): 7 s on 16 vCPUs (AMD EPYC).", "Our DFT code, r²SCAN+SOC single point with density of states (14 atoms, 98 k-points, 784-point k-mesh for the density of states): 37 s on 16 vCPUs (Intel Xeon).", "Together these used 29 vCPU-minutes."]}}